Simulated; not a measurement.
{"formula": "Rb2TlAsF6", "space_group": "R3", "property": "spin–orbit splittings at the band edges", "method": {"name": "r²SCAN with spin–orbit coupling", "program": "dft", "known_error": "In our tests on 11 semiconductors with no atom heavier than tellurium, r²SCAN's split-off energies were typically 5% under the measured ones (in Carrier and Wei, arXiv:cond-mat/0403409), while its gaps are usually too narrow, and its spin splittings have had only one test against measurement (Sakano et al., arXiv:1205.3005)."}, "notes": ["The bands, and so the gap, were made self-consistent with spin–orbit coupling, with no atom moved.", "Coordinates of k are in the reciprocal axes of the conventional cell.", "The remaining notes are on the crystal's structure and ground state.", "Without spin–orbit coupling, the gap in r²SCAN of a halide of Tl or Pb is typically about 10% too narrow.", "With spin–orbit coupling a gap in r²SCAN is usually too narrow, so it needn't be nearer the real one than the gap without."], "values": {"r²SCAN_gap_without_the_coupling_eV": 4.55, "r²SCAN_gap_with_the_coupling_eV": 4.36, "valence_top_at": "near k = (0.01, 0.01, 0)", "conduction_bottom_at": "near k = (0.52, −0.48, 0.94)", "valence_spin_splitting_meV": 5, "valence_spin_splitting_coefficient_α_eV_Å": 0.14, "conduction_spin_splitting_meV": 33, "conduction_spin_splitting_coefficient_α_eV_Å": 0.36}, "structure": {"cell": {"a": 6.772, "c": 14.969}, "sites": [["Rb", "3a", 0, 0, 0], ["Rb", "3a", 0, 0, 0.4942], ["Tl", "3a", 0, 0, 0.2506], ["As", "3a", 0, 0, 0.7452], ["F", "9b", 0.023, 0.4149, 0.0194], ["F", "9b", 0.0438, 0.8116, 0.8193]], "relaxed_in": "r²SCAN", "starting_structure": "a calculated one from the Open Quantum Materials Database"}, "ground_state": {"method": "r²SCAN", "program": "dft", "energy_above_hull_meV_per_atom": 59, "magnetic_order": "none"}, "notes_on_the_results": {"notes": ["Without the coupling, the conduction edge at the zone-boundary point k = (0, 0.5, 1) has three levels within 939 meV. With it, the second pair of levels there lies 555 meV higher than the first, and the third 1.16 eV higher. The closest fit to one threefold level has a split-off energy of 540 meV. That doesn't count as a value, since levels so far apart may be unrelated, and fit by chance.", "Without the coupling, the valence edge isn't a threefold level that lies clear of the other bands, so it gets no split-off energy.", "Spins at the valence edge: the band's two branches lie 5.2 meV apart. The edge lies 0.019 Å⁻¹ from Γ, where time reversal makes them meet, and 1.4 meV higher than the band there. Near Γ they part by 2αk, with a linear coefficient α of 0.14 eV Å across [0 0 1] and next to nothing along it. The spins circle round the point at right angles to k, in Rashba's pattern. Their component along any one axis makes up at most 50% of their squared length, with each direction of k weighted by its splitting squared. Rashba's pattern makes up 91% of the spins' squared length, with the same weights.", "Spins at the conduction edge: the band's two branches lie 33 meV apart. The edge lies 0.047 Å⁻¹ from the zone-boundary point k = (0, 0.5, 1), where time reversal makes them meet, and 9.2 meV lower than the band there. Near that point they part by 2αk, with a linear coefficient α of 0.36 eV Å roughly along [3 1 1], 0.09 roughly along [3 3 −2], and next to nothing at right angles to both. The spins keep mostly to one axis, roughly along [3 1 −1]. Their component along it makes up 96% of their squared length, with each direction of k weighted by its splitting squared. The points that are equivalent to it, or nearly, have other axes, and over them all the share is 37%. Rashba's pattern makes up 33% of the spins' squared length, with the same weights."]}, "run_times": {"this_property": ["r²SCAN+SOC single point with band energies (10 atoms, 4×4×4 k-mesh, with a search for the band edges over many further k-points): 11 s on 16 vCPUs (AMD EPYC)."]}}